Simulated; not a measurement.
{"formula": "LaV0.5Pd0.5O3", "space_group": "Pnma", "property": "random alloy", "of": {"alloy": "LaV1-xPdxO3", "x": 0.5}, "method": {"name": "r²SCAN+U (U = 1 eV on V) on a special quasirandom cell of 80 atoms, at 0 K and without the entropy of mixing; the gap is HSE06's without spin–orbit coupling, from that cell's highest filled level to its lowest empty one", "program": "The DFT code, and icet 4.0 for the arrangement", "known_error": "In our tests on seven magnetic oxides of Ti or V, HSE06's gap was 0.9 to 2.2 eV wider than the measured one."}, "notes": ["The gap is that of one small arrangement, whose outermost levels may lie on a few atoms, so it can differ in a larger cell.", "r²SCAN+U can choose the wrong magnetic order for an end member, or give one to a crystal that really has none.", "The distances are means over each shared site's 4 nearest atoms."], "values": {"band_gap_eV": 2.54, "mixing_energy_meV_per_atom": -27.8, "interaction_parameter_eV_per_shared_site": -0.555, "formation_energy_eV_per_atom": -2.78, "net_spin_moment_μB_per_atom": 0.0, "mean_sizes_of_spin_moments_in_atomic_spheres_μB": {"V": 0.73}, "density_g_per_cm3": 6.5, "volume_Å3_per_atom": 13.57, "volume_above_vegards_law_percent": 7.8, "mean_nearest_neighbour_distances_Å": {"V–O": 1.9, "Pd–O": 2.06}}, "structure": {"cell": {"a": 6.494, "b": 7.591, "c": 5.503}, "sites": [["La", "4c", 0.0959, 0.25, 0.4872], [{"V": 0.5, "Pd": 0.5}, "4a", 0, 0, 0], ["O", "4c", 0.4567, 0.25, 0.6096], ["O", "8d", 0.1546, 0.5492, 0.7118]], "relaxed_in": "r²SCAN+U", "starting_structure": "one between the relaxed LaVO3 and LaPdO3, both begun in the structure of LaVO3, which is a measured one from the Crystallography Open Database"}, "ground_state": {"method": "r²SCAN+U", "program": "dft", "energy_above_hull_meV_per_atom": 179}, "notes_on_the_results": {"notes": ["Among measured and predicted phases the hull is of LaVO4 (I4_1/amd), La2Pd2O5 (P4_2/m), La2O3 (P-3m1) and Pd, and lies 207 meV per atom below the end members in this structure, from which the mixing energy is taken.", "The cell's spins were started in the antiferromagnetic order that was found for LaVO3, with its ions' orbitals filled as in the end members. No other start was tried, so a lower state may exist, and a real alloy's spins may be disordered. The mixing energy is taken from each end member's own lowest state, which for LaPdO3 has no moments.", "The structure is the supercell's average, in LaVO3's symmetry, and the atoms lie up to 0.52 Å from its sites. A learned potential took the relaxation's first steps, and DFT finished it.", "The formation energy is relative to double hcp La, fcc Pd (ferromagnetic in r²SCAN, unlike the real metal; the moments lower that metal by about 10 meV per Pd atom), V's fitted energy and O₂'s fitted energy.", "The LaVO₄ on the hull lies 10 meV per atom below a measured form, which is in space group P2_1/c (COD 2300278)."]}, "run_times": {"this_property": ["r²SCAN+U single point, 10 runs (20 atoms): from 9 s (36 k-points, light settings) to 75 s (36 k-points, spin-polarised) on 4 vCPUs, summing to 5.2 min.", "r²SCAN+U single point, 17 runs (spin-polarised, light settings): from 11 s (20 atoms, 36 k-points) to 28 s (40 atoms, 16 k-points) on 16 vCPUs, summing to 5.8 min.", "r²SCAN+U search for the lowest filling of the orbitals, 3 runs (20 atoms, spin-polarised, light settings): from 95 s (12 k-points) to 5.2 min (18 k-points) on 4 vCPUs, summing to 8.9 min.", "r²SCAN+U relaxation, 4 runs (20 atoms, 36 k-points, spin-polarised): from 51 s (5 steps) to 4.1 min (14 steps) on 4 vCPUs (Intel Xeon), summing to 7.8 min.", "r²SCAN+U relaxation, 2 runs (20 atoms, 150 k-points, spin-polarised, 2 steps): 4 to 8 s each on one H100 GPU.", "r²SCAN+U single point with band energies (20 atoms, 150 k-points, bands at 144 k-points, spin-polarised): 49 s on 16 vCPUs (Intel Xeon).", "r²SCAN+U single point with band energies, 2 runs (20 atoms, 150 k-points, spin-polarised): 47 s (bands at 30 k-points) and 94 s (bands at 52 k-points) on 4 vCPUs.", "The learned potential PET-MAD, first guess at the structure, which DFT may not use (20 atoms): 10 s on 4 vCPUs (AMD EPYC).", "r²SCAN single point, 3 runs (20 atoms): from 16 s (96 k-points, light settings) to 26 s (36 k-points, spin-polarised) on 4 vCPUs (AMD EPYC), summing to 62 s.", "r²SCAN single point, 11 runs (spin-polarised): from 10 s (20 atoms, 96 k-points, light settings) to 42 s (20 atoms, 350 k-points) on 16 vCPUs (AMD EPYC), summing to 4.0 min.", "r²SCAN relaxation, 4 runs (20 atoms): from 11 s (60 k-points, 2 steps) to 74 s (150 k-points, spin-polarised, 6 steps) on 16 vCPUs (AMD EPYC), summing to 2.5 min.", "r²SCAN single point with band energies (20 atoms, 350 k-points, bands at 148 k-points): 14 s on 16 vCPUs (AMD EPYC).", "The learned potential PET-OMat, relaxations of the shaken end members, with the choice of their supercell (80 atoms): 62 s on 4 vCPUs (AMD EPYC).", "icet and the learned potential PET-OMat, search for a special quasirandom structure, and its relaxation to start DFT from (80 atoms): 2.9 min on 4 vCPUs (AMD EPYC).", "r²SCAN+U relaxation, 2 runs (80 atoms, 48 k-points, spin-polarised, 7 steps): 14 to 15 min each on 16 vCPUs (AMD EPYC).", "r²SCAN+U single point (80 atoms, 120 k-points, spin-polarised): 6.1 min on 32 vCPUs (AMD EPYC).", "r²SCAN+U single point with band energies, 3 runs (80 atoms, 120 k-points, spin-polarised): from 6.8 min (bands at 15 k-points) to 11 min (bands at 45 k-points) on 32 vCPUs (AMD EPYC), summing to 26 min.", "HSE06 single point with band energies (80 atoms, 8 k-points, bands at 3 k-points, spin-polarised): 6.5 min on 32 vCPUs (AMD EPYC).", "Together these used 33 vCPU-hours and 13 s of an H100.", "Its runs, timed or not, include those on its pure end members."]}}